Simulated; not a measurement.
{"formula": "TlBiP2S6", "space_group": "P2_1", "property": "dielectric response", "method": {"name": "r²SCAN perturbation theory, at 0 K", "program": "dft", "known_error": "In our tests of r²SCAN on salts of Pb or Bi, without spin–orbit coupling, the static permittivity was typically 17% from the measured one and up to 68% (12 crystals), and no electronic permittivity under 10 was compared with a measurement."}, "notes": ["r²SCAN can greatly overstate the polar distortion of a salt of Pb or Bi, and the frequencies and the static permittivity may then be well off.", "The indices and the reflectance, at normal incidence, hold well below the gap and above the vibrations, and the polarisability is by Clausius and Mossotti's relation. A single permittivity is a mean over directions, and the single index and the reflectance follow from the mean electronic permittivity. The principal indices are listed lowest first, and the birefringence is their spread.", "Tensors have x along a and y in the plane of a and b, and a Born tensor is that of the atom at its site's listed position, with a row for each direction of the field. An element's sites are numbered in the structure's order.", "The listed frequencies are harmonic, at Γ and transverse, with each degenerate set given once. Stability away from Γ wasn't calculated.", "The static permittivity is for a cell that keeps its shape, so it leaves out any part from a piezoelectric strain.", "The remaining notes are on the crystal's structure and ground state.", "Without spin–orbit coupling, the gap in r²SCAN of a compound of Pb, Bi or Po can be far wider than the real one, as it is in PbTe and Bi₂Te₃.", "With spin–orbit coupling a gap in r²SCAN is usually too narrow, so it needn't be nearer the real one than the gap without."], "values": {"static_permittivity": 21.4, "electronic_permittivity": 6.58, "ionic_permittivity": 14.8, "refractive_index": 2.57, "principal_refractive_indices": [2.523, 2.575, 2.597], "birefringence": 0.073, "reflectance_below_the_gap": 0.193, "electronic_polarisability_Å3_per_formula_unit": 38.8, "static_permittivity_tensor": [[21.5, 0, 1.6], [0, 19.7, 0], [1.6, 0, 22.9]], "electronic_permittivity_tensor": [[6.48, 0, 0.17], [0, 6.63, 0], [0.17, 0, 6.63]], "born_charges_e": [{"site": "Tl", "mean": 2.17, "tensor": [[2.12, -0.01, 0.23], [-0.11, 1.83, -0.02], [0.02, -0.28, 2.57]]}, {"site": "Bi", "mean": 4.75, "tensor": [[4.74, -0.07, 0.24], [0.3, 4.98, -0.67], [0.05, -0.41, 4.52]]}, {"site": "P1", "mean": 2.01, "tensor": [[2.96, 0.73, 0.5], [0.96, 2.27, -1.33], [0.68, 0.26, 0.8]]}, {"site": "P2", "mean": 2.03, "tensor": [[0.92, 0.13, -0.22], [0.37, 1.78, -0.54], [0.3, -0.9, 3.39]]}, {"site": "S1", "mean": -1.88, "tensor": [[-2.55, -0.18, 0.2], [-0.45, -1.19, 0.07], [0.19, 0.05, -1.9]]}, {"site": "S2", "mean": -1.81, "tensor": [[-1.22, -0.19, -0.8], [-0.65, -1.95, 0.1], [-0.65, 0.08, -2.27]]}, {"site": "S3", "mean": -1.78, "tensor": [[-1.62, 0.76, 0.05], [0.85, -2.5, 0.54], [0.15, -0.02, -1.21]]}, {"site": "S4", "mean": -1.71, "tensor": [[-1.42, 0.1, 0.36], [0.11, -1.18, 0.54], [0.34, 0.7, -2.52]]}, {"site": "S5", "mean": -2.11, "tensor": [[-2.26, -0.34, -0.8], [-0.75, -2.64, -0.31], [-0.97, -0.18, -1.41]]}, {"site": "S6", "mean": -1.69, "tensor": [[-1.68, 0.47, 0.24], [0.22, -1.41, -0.39], [-0.1, -0.44, -1.97]]}], "infrared_active_frequencies_cm-1": [30, 32, 33, 35, 38, 42, 46, 47, 56, 68, 68, 78, 85, 86, 95, 106, 108, 114, 115, 128, 133, 140, 143, 150, 151, 155, 158, 181, 189, 191, 203, 221, 228, 230, 239, 245, 246, 253, 257, 274, 277, 287, 288, 370, 372, 434, 437, 517, 522, 530, 532, 552, 552, 587, 592, 644, 652], "permittivity_that_each_adds": [0.04, 0.06, 0.02, 0.1, 1.07, 0.75, 2.54, 0.25, 1.61, 1.79, 2.62, 0.22, 0.36, 0.38, 0.35, 0.1, 0.24, 0.79, 0.02, 0.14, 0.01, 0.04, 0.05, 0.01, 0.07, 0.0, 0.0, 0.0, 0.0, 0.03, 0.01, 0.16, 0.03, 0.01, 0.02, 0.11, 0.0, 0.07, 0.0, 0.16, 0.08, 0.06, 0.01, 0.01, 0.0, 0.03, 0.02, 0.08, 0.01, 0.05, 0.02, 0.02, 0.01, 0.0, 0.08, 0.09, 0.02], "other_optical_frequencies_cm-1": [], "highest_polar_longitudinal_frequency_cm-1": 658}, "structure": {"cell": {"a": 6.684, "b": 7.519, "c": 9.936, "beta": 91.58}, "sites": [["Tl", "2a", 0.1944, 0, 0.0021], ["Bi", "2a", 0.2924, 0.2601, 0.4838], ["P", "2a", 0.1895, 0.7151, 0.3272], ["P", "2a", 0.3004, 0.4904, 0.2006], ["S", "2a", 0.071, 0.3017, 0.7521], ["S", "2a", 0.0903, 0.3001, 0.2304], ["S", "2a", 0.1546, 0.601, 0.5143], ["S", "2a", 0.3309, 0.5732, 0.0143], ["S", "2a", 0.411, 0.9034, 0.328], ["S", "2a", 0.4473, 0.9111, 0.692]], "relaxed_in": "r²SCAN", "starting_structure": "a measured one from the Crystallography Open Database"}, "ground_state": {"method": "r²SCAN", "program": "dft", "energy_above_hull_meV_per_atom": 0, "magnetic_order": "none"}, "notes_on_the_results": {"notes": ["Of the 14.8 that the ions add to the mean permittivity, 2.62 comes from the vibration at 68 cm⁻¹ (kinetic energy 51% Bi, 33% S and 12% P), 2.54 from that at 46 cm⁻¹ (69% Tl and 19% S) and 1.79 from that at 68 cm⁻¹ (60% S, 25% Bi and 12% P). The lowest vibration that adds 0.1 or more is at 35 cm⁻¹ (82% Tl and 14% Bi), and adds 0.10. The polar vibrations' mean frequency, weighted by what each adds and taken over inverse squares, is 58 cm⁻¹.", "The lowest optical vibration's kinetic energy is 49% Tl and 45% Bi, and the highest one's 63% P and 37% S."]}, "run_times": {"this_property": ["r²SCAN DFPT Γ-point phonons, permittivity and Born charges with their ground state (20 atoms, 36 k-points, further k-points of its own for the field's response): 2.7 min on 16 vCPUs (Intel Xeon).", "r²SCAN DFPT Γ-point phonons with their ground state (20 atoms, 120 k-points): 5.7 min on 16 vCPUs (Intel Xeon).", "Together these used 2.2 vCPU-hours."]}}